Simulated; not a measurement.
{"formula": "C6H5Cl2NaO4S", "space_group": "P2_1/c", "property": "point defect", "of": {"defect": "H vacancy", "site": ["H", "4e", 0.2603, 0.6681, 0.7503]}, "method": {"name": "HSE06 supercell at one k-point, with the atoms held where r²SCAN+rVV10 left them after a search in PBEsol, and corrected for its size", "program": "VASP 6.6.1, with our DFT code for the band gap and the permittivities, and pydefect 0.10.1 for the correction"}, "notes": ["The remaining notes are on the crystal's structure and ground state.", "The gap in r²SCAN+rVV10 is typically 20 to 30% too narrow, by our tests."], "caution": "Some of these results are doubtful; see the notes after them.", "values": {"host_band_gap_eV": 4.79, "stable_charges": [0, -1], "transition_levels": [{"charges": "0/-1", "above_valence_band_eV": 3.3, "below_conduction_band_eV": 1.49}]}, "structure": {"cell": {"a": 16.934, "b": 5.42, "c": 10.642, "beta": 105.64}, "sites": [["Na", "4e", 0.0805, 0.1006, 0.2156], ["H", "4e", 0.0661, 0.1537, 0.9218], ["H", "4e", 0.0855, 0.5738, 0.3496], ["H", "4e", 0.2603, 0.6681, 0.7503], ["H", "4e", 0.408, 0.1355, 0.1158], ["H", "4e", 0.4781, 0.1091, 0.8074], ["C", "4e", 0.2534, 0.5332, 0.1156], ["C", "4e", 0.2933, 0.6824, 0.2198], ["C", "4e", 0.296, 0.162, 0.5784], ["C", "4e", 0.3739, 0.6306, 0.2869], ["C", "4e", 0.3766, 0.2117, 0.6466], ["C", "4e", 0.4159, 0.0665, 0.7522], ["O", "4e", 0.05, 0.0706, 0.8373], ["O", "4e", 0.1058, 0.1395, 0.5616], ["O", "4e", 0.1258, 0.6996, 0.6058], ["O", "4e", 0.1395, 0.63, 0.9012], ["S", "4e", 0.1472, 0.5872, 0.04], ["Cl", "4e", 0.2518, 0.1516, 0.9469], ["Cl", "4e", 0.4213, 0.6908, 0.9216]], "relaxed_in": "r²SCAN+rVV10", "starting_structure": "a measured one from the Crystallography Open Database"}, "ground_state": {"method": "r²SCAN+rVV10", "program": "our DFT code", "energy_above_hull_meV_per_atom": 225, "magnetic_order": "none"}, "notes_on_the_results": {"notes": ["Charges from +3 to −1 were calculated, in a supercell of 152 atoms whose images lie 10.8 Å apart. There, at one mean-value k-point, away from Γ, VASP relaxed eleven defect structures with PBEsol, and then, with r²SCAN+rVV10, the best at each charge that the defect held. A relaxation stops, often at its first step in the second functional, once it is predicted to gain under 4 meV more in the first or 8 meV in the second, and that gain is counted. One that runs out of steps may have up to 50 meV left. The size correction (after Kumagai and Oba) uses a static permittivity of 3.1 to 4.1 by axis. Of two sites it is on the one that is lowest at a charge of +1, by 0.03 eV in PBEsol. Its other charges were started only there, and on another site its levels may differ. Of the five sites that H has, only three were calculated.", "VASP then ran HSE06 on three of the defect's structures and on the perfect cell, with the atoms held. Those are the states that were stable in r²SCAN or might become so, and the hybrid hasn't tested any other charge. The valence-band top is the perfect cell's highest level, moved by r²SCAN's step from its k-point to the true top, and the gap of 4.8 eV is HSE06's by our DFT code.", "As the Fermi level rises through the gap, the defect's charge goes from 0 to −1. (0/−1) lies 3.30 eV above the valence-band top and 1.49 eV below the conduction-band bottom. No positive state was found to be stable in the gap.", "Counting from the valence-band top, the study from r²SCAN+rVV10's energies, in the same gap, has (0/−1) at 3.22 eV.", "At a charge of 0, with one unpaired electron and 73% of the atoms' spin on one C, its nearest C (at first 1.08 Å away) moves about 0.1 Å outwards. At a charge of −1, its nearest C (at first 1.08 Å away) moves about 0.1 Å inwards.", "It didn't settle on every site, so a lower one may have been missed.", "HSE06 often makes so wide a gap too narrow, by a few tenths of an eV or, in the widest, by over 2 eV, so levels may lie further from one edge or both than is given, and one just inside the true gap may be missed."], "on_the_method": {"known_error": "This sort of defect wasn't checked systematically, but donors' levels deeper than 0.1 eV were 0.3 eV from measured ones on average, and anion vacancies' 0.5 eV."}}, "run_times": {"this_property": ["Our DFT code, r²SCAN single point, 2 runs (76 atoms): 11 s (15 k-points) and 25 s (48 k-points) on 16 vCPUs (AMD EPYC).", "Our DFT code, r²SCAN single point with band energies, 7 runs (76 atoms): from 18 s (15 k-points, bands at 18 k-points) to 39 s (15 k-points, bands at 48 k-points) on 16 vCPUs (AMD EPYC), summing to 3.2 min.", "Our DFT code, HSE06 single point with band energies (76 atoms, 8 k-points, bands at 1 k-point): 4.8 min on 32 vCPUs (AMD EPYC).", "Our DFT code, r²SCAN DFPT Γ-point phonons, permittivity and Born charges with their ground state (76 atoms, 15 k-points, further k-points of its own for the field's response): 4.4 min on 16 vCPUs (AMD EPYC).", "pydefect, finite-size charge corrections, 11 runs: 2 to 3 s each on 4 vCPUs, summing to 27 s.", "Its runs, timed or not, include those on the perfect crystal, and the semilocal search for the defect's structures."]}}